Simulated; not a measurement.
{"formula": "BeP2", "space_group": "C2/c", "property": "vacancy", "of": {"defect": "P vacancy", "site": ["P", "8f", 0.166, 0.064, 0.9159], "charge": 0}, "method": {"name": "r²SCAN supercell, relaxed in a fixed cell", "program": "dft", "known_error": "In 25 pure metals the vacancy's energy was 0.3 eV from the measured one on average and up to 1.1 eV off, and five vacancies other than O's in compounds with a gap were 0.2 to 1.1 eV too low; no alloy or metallic compound was checked, and of magnetic compounds only two oxides, whose O vacancies were 0.3 and 0.9 eV too high."}, "notes": ["It is in a supercell of 72 atoms that repeats every 10.0 Å.", "In the compound the chemical potential of P is at most its element's, and wherever it is lower, the vacancy costs less by as much.", "Only the neutral defect was calculated, though in a crystal with a gap a charged one may cost less.", "An element's sites are numbered in the order in which the structure lists them."], "structure": {"cell": {"a": 10.04, "b": 10.04, "c": 7.923, "beta": 108.42}, "sites": [["Be", "8f", 0.0835, 0.1865, 0.0766], ["Be", "8f", 0.1703, 0.4394, 0.4268], ["P", "4e", 0, 0.0669, 0.25], ["P", "4e", 0, 0.5578, 0.25], ["P", "8f", 0.0807, 0.312, 0.5796], ["P", "8f", 0.166, 0.064, 0.9159], ["P", "8f", 0.2463, 0.3122, 0.2531]], "relaxed_in": "r²SCAN", "starting_structure": "a calculated one from the Materials Project"}, "values": {"formation_energy_with_its_atom_put_in_its_element_eV": 2.89, "the_same_with_no_atom_moved_eV": 3.11, "element_as": "black P (space group Cmce; measured enthalpies start from red P or else from white P, which lies higher)", "change_of_net_moment_muB": 1.0}, "ground_state": {"method": "r²SCAN", "program": "dft", "energy_above_hull_meV_per_atom": 0, "magnetic_order": "none"}, "notes_on_the_results": {"notes": ["Of the sites that DFT relaxed, the cheapest is P4.", "Relaxing moves the nearest atoms: 2 Be by 0.14 Å outwards on average; 2 P by 0.12 Å inwards on average.", "The crystal's gap in r²SCAN is 1.06 eV, and the vacancy leaves 1.0 empty states in it, about 0.7 eV above the valence band. Its filled levels lie up to about 0.2 eV above the valence band, so any electrons that it frees lie there or lower.", "A learned potential (PET-OMat) gave DFT its first guesses, and found no other low minimum by pushing the atoms around this vacancy. Also relaxed: P3, 0.03 eV higher (its largest move is Be's 0.22 Å); P1, 0.19 eV higher (its largest move is Be's 0.26 Å and its highest filled level lies about 0.5 eV above the valence band); P5, 0.29 eV higher (its largest move is Be's 0.30 Å); P2, 0.33 eV higher.", "The remaining notes are on the crystal's structure and ground state.", "At its size, the gap in r²SCAN is typically 20 to 40% too narrow, by our tests, and can be under half the real one."]}, "run_times": {"this_property": ["The learned potential PET-OMat, relaxations of a supercell with a vacancy (71 atoms, 5 defect positions): 64 s on 16 vCPUs (AMD EPYC).", "r²SCAN relaxation in a fixed cell, 10 runs (6 k-points): from 36 s (71 atoms, 4 steps) to 3.4 min (71 atoms, spin-polarised, 3 steps) on 16 vCPUs, summing to 16 min.", "r²SCAN single point, 17 runs (71 atoms): from 22 s (6 k-points) to 8.0 min (6 k-points, spin-polarised) on 16 vCPUs, summing to 27 min.", "r²SCAN single point, 2 runs (24 atoms): 6 s (18 k-points) and 12 s (54 k-points) on 4 vCPUs (AMD EPYC).", "Together these used 12 vCPU-hours.", "Its runs, timed or not, include those on the perfect crystal, but not any shared ones behind its element's energy."]}}